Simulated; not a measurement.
{"fragment": "O3", "formula": "O3", "covered_by": "(Cp)*, 3 in the cell, or 1.7 a nm²", "abbreviations": {"Cp": "cyclopentadienyl, C5H5"}, "face": "Rh(211)", "about": "Part of a network of reactions for the thermal atomic layer deposition of Rh on itself. The slab was cut from the crystal at rev-vdW-DF2's lattice (a = 3.811 Å), and is 8.4 Å thick, with its lowest 50% of atoms held. It has (111) terraces three atoms wide, between (100) steps. In rev-vdW-DF2's tests of this slab with Cl, CO and an adatom, a finer k-mesh than the energies' moved an energy of adsorption by up to 0.02 eV (1.3%), a wider cell (where the site was the same) by 0.006 eV (0.4%), and more held layers by 0.03 eV (1.7%), where the percentages are of those energies' mean size. The clean slab has no moment in rev-vdW-DF2, but r²SCAN+rVV10 has a magnetic state that is 2 meV an atom lower, which isn't used.", "method": "Plane-wave PAW DFT in our DFT code. rev-vdW-DF2 made the structures and vibrations, from starts that learned potentials proposed, and r²SCAN+rVV10, optB88-vdW and RPBE are single points on those structures. optB88-vdW is close kin to rev-vdW-DF2, so their agreement shows little. RPBE has no dispersion, so it binds large fragments too weakly, to the slab and to each other. A star marks what is adsorbed. Energies are electronic, with no zero-point energy unless they say so. PET-MAD ran with D3 dispersion. The slab is Rh120, with its lowest 60 atoms held, in a cell of 1.78 nm² by 25 Å, with a dipole correction. Its k-mesh is 2×2 shifted for structures and 2×2 shifted for energies, which are extrapolated from a Gaussian smearing of 0.2 eV. Each energy had a search for lower electronic states. rev-vdW-DF2's also tested for a magnet, and the other methods have spin only where it found one. In a bond or a structure the slab's atoms are marked (s) and the layer's (l), and z is from the slab's highest atom under the layer alone. Atoms count as bonded within 1.22 times the sum of their covalent radii plus 0.1 Å, and hollows of different stacking aren't told apart. Wavenumbers are with the slab held still, so by the reduced mass the stretch of a bond to one of its atoms is too low, by up to about half where that atom is much the lighter. The layer is held still too, so the stretch of a heavy atom's bond to one of its light atoms can be several times too low. The layer's copies are spectators, and whatever the equation names is added to them. Every structure has that same count, which stay whole on the slab but are arranged anew, and its energy is taken against the layer alone, as its own search arranged it, which needn't be the lowest way. What is added can squeeze the spectators into the rest of a small cell, which can cost more than on a wide face at this coverage. Only a metal atom that is added, bare or in a complex, may bond to spectators, and not if one of its ligands is their like. Any other bond to one counts as another species, and so as another step. Whether such a layer would form, or last at a process's temperature, isn't tested here.", "the_layer_alone_in_rev-vdW-DF2": {"copies_by_their_bonds": {"C to 1 Rh (×5)": 3}}, "known_errors": ["Against 9 binding energies of H, O and small molecules on Ru, Rh and Ir, derived from measurements, the mean absolute error was 0.33 eV (29% of the mean size) in rev-vdW-DF2, 0.49 (43%) in r²SCAN+rVV10, 0.33 (29%) in optB88-vdW and 0.29 (25%) in RPBE. In rev-vdW-DF2, all of them were too strong. RPBE's error is mostly that of NH₃ and two alkanes, which it binds too weakly or not at all. In rev-vdW-DF2, 7 differences between them of over 0.2 eV (0.61 on average) were 25% off, and 100% had the right sign. So rev-vdW-DF2 missed our pass mark (0.2 eV and 25%, with differences under 50% off and 85% right in sign). Trends between faces are barely tested. No measured case had a halogen, a precursor or a large ligand, or was on Mo or a compound.", "That check is of clean faces. Among spectators only two values were checked, water's binding among O on Ru and CO's barrier to burning among O on Rh (with 0.44 of a layer, against the measured 0.5), and the mean absolute error was 0.18 eV (20% of the mean size) in rev-vdW-DF2, 0.33 (37%) in r²SCAN+rVV10, 0.18 (21%) in optB88-vdW and 0.27 (30%) in RPBE. These are too few for a pass.", "A lower arrangement may exist. A fragment that is no step's reactant has seldom had such a start.", "Of 161 random states and tops on covered faces, a search twice as long from another seed found one lower by over 0.1 eV for 29 (18%), by 1.12 eV at most, and only a higher one for 25. It found one for 1 of the 2 that had none.", "In 14 random cases with no spin in the narrower cells, VASP's r²SCAN+rVV10 gave the saddles' heights over their two ends within 0.008 eV of this program's on average (1.0% of their mean size), and 0.04 eV at worst."], "search": "The learned potential PET-MAD relaxed 56 starts, and then 32 changes to the lowest. The starts brought the free molecule down onto the layer or into a hole in it, or took its poses from the clean face, so a lower form may lie behind a barrier. Some were set aside, as it broke up (32 starts). Another learned potential relaxed the lowest again. DFT relaxed 4 of the proposed structures.", "reaction": "O3(g) → O3*", "its_energy_eV": {"covered": {"rev-vdW-DF2": -3.25, "r²SCAN+rVV10": -3.56, "optB88-vdW": -3.35, "RPBE": -2.54, "range": "1.02 eV, 32% of their mean size (0.31 eV without RPBE)", "signs": "agree"}}, "entrance": "PET-MAD pressed the molecule through the layer onto the slab and lifted it off in several ways, and DFT relaxed only the highest point of the lowest one or two, with the height of its centre held and springs that keep its bonds from stretching far, which can raise it. A point whose layer then moved by over 0.8 Å is passed over, so the easiest way in may be lower. It lay 3.6 Å from the slab, and at -0.61 eV against the free molecule in rev-vdW-DF2. So no clear barrier over the gas was seen, but the potential may hide one further in.", "in_rev-vdW-DF2": {"bonded": "O to 1 Rh (×2)", "bonds_to_the_slab_Å": {"O1–Rh(s)": [1.92], "O3–Rh(s)": [1.96]}, "own_bonds_Å": {"O1–O2": 1.45, "O2–O3": 1.4}, "bader_charge_e": -0.82, "bader_charges_e": {"O1": -0.41, "O2": -0.01, "O3": -0.4}, "work_function_eV": {"the_layer_alone": 4.18, "with_it": 4.49}, "wavenumbers_cm-1": "37 66 119 145 189 387 459 554 766", "to_the_nearest_spectators_Å": ["O3–H(l) 2.84", "O3–H(l) 2.94", "O1–H(l) 5.31"], "structure_Å": "O1 0.00 0.00 1.93; O2 0.10 -1.29 2.60; O3 0.88 -2.21 1.89; Rh(s) 0.00 0.17 0.02; Rh(s) 0.54 -2.52 -0.01; H(l) 3.70 -1.98 1.63; H(l) -0.71 -4.68 2.06; H(l) 2.57 4.64 1.78"}, "notes": ["So that value says nothing of the layer's effect, and isn't given."], "doubts": ["Some of these results are doubtful; see the notes after them."], "notes_on_the_results": {"doubts": ["In rev-vdW-DF2 3 of 4 starts of O3* didn't stay as they were. The lowest of those became O2* + O*, 2.05 eV below the given state, which may be short-lived.", "On PET-MAD 32 of 56 starts of O3* broke up, so it may split where it reaches the slab, as most of those starts put it in a ready hole in the layer. Its state is only the lowest that stayed whole."]}, "run_times": ["a search for a fragment's layers with the learned potential PET-MAD (220 atoms): 8,551 s on 16 vCPUs (AMD EPYC).", "anneals by molecular dynamics, and relaxations with a learned potential, and not DFT (150 atoms): 144 s on one shared H100.", "relaxations with a learned potential, and not DFT, 2 runs (150 to 153 atoms): 2 s each on one shared H100.", "rev-vdW-DF2 relaxation of a slab in our DFT code, 9 runs (150 to 153 atoms): 265 to 1,280 s each on 16 vCPUs (AMD EPYC, Intel Xeon).", "rev-vdW-DF2 single point on a slab in our DFT code, with a search for lower electronic states, 7 runs (150 to 153 atoms): 117 to 3,366 s each on 16 vCPUs (AMD EPYC, Intel Xeon).", "a search for a fragment's poses with the learned potential PET-MAD (123 atoms): 1,705 s on 16 vCPUs (Intel Xeon).", "a search for a fragment's poses among spectators with the learned potential PET-MAD (153 atoms): 1,210 s on 16 vCPUs (Intel Xeon).", "r²SCAN+rVV10 single point on a slab in our DFT code, with a search for lower electronic states, 4 runs (150 to 153 atoms): 272 to 633 s each on 16 vCPUs (AMD EPYC, Intel Xeon).", "optB88-vdW single point on a slab in our DFT code, with a search for lower electronic states, 4 runs (150 to 153 atoms): 127 to 355 s each on 16 vCPUs (AMD EPYC, Intel Xeon).", "RPBE single point on a slab in our DFT code, with a search for lower electronic states, 4 runs (150 to 153 atoms): 77 to 475 s each on 16 vCPUs (AMD EPYC, Intel Xeon).", "rev-vdW-DF2 force constants of an adsorbate by finite differences in our DFT code (153 atoms): 1,626 s on 16 vCPUs (Intel Xeon).", "rev-vdW-DF2 relaxation with a molecule's height held in our DFT code, with the learned potential PET-MAD choosing the steps, 2 runs (153 atoms): 527 to 923 s each on 16 vCPUs (AMD EPYC, Intel Xeon)."]}